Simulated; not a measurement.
{"formula": "U2Ru2Sn", "space_group": "P4/mbm", "property": "electric field gradients and quadrupole couplings", "method": {"name": "r²SCAN", "program": "dft", "known_error": "In our tests on 74 crystals, none a known magnet or with a U, 83 quadrupole couplings lay typically 10% from the measured ones, but small ones can be far off, and in four salts with nearly degenerate d orbitals Fe's Mössbauer splittings were mostly 1.6 to 3 times too large."}, "notes": ["The gradients are for atoms at rest. Vzz is the tensor's principal value of largest size. A coupling is the size of eQVzz/h, for the isotope's tabulated quadrupole moment Q (Stone, IAEA, INDC(NDS)-0833, 2021).", "Spin–orbit coupling is left out, which can move the gradients at and beside U and Sn. In our tests it moved some heavy elements' by next to nothing, and Bi's in Bi₂Se₃ by over half.", "The gradients are those of the magnetic state, whose order, uneven filling of the orbitals or slight distortion can give a site a gradient or an asymmetry that the structure's symmetry forbids. Where it makes a site's atoms differ, the largest is given. An NQR line leaves out the hyperfine field of that order, which would split it.", "The remaining notes are on the crystal's structure and ground state.", "A partly filled 5f shell has several states in r²SCAN, and a calculation can end in one that is up to 0.1 eV per atom above the lowest, with another gap and another ranking of the magnetic orders. In our tests, r²SCAN's volumes for metals with moments on uranium ran from 4% too small to 7% too large.", "DFT can miss strong correlation in the 5f bands of uranium, so the real states at the Fermi level may be quite different.", "r²SCAN can give a metal moments that are too large, or that the real one lacks, and can choose the wrong order."], "caution": "Some of these results are doubtful; see the notes after them.", "values": {"sites": {"U": {"Vzz_1e21_V_per_m2": null}, "Ru": {"Vzz_1e21_V_per_m2": -11.8, "asymmetry": 0.65, "Vzz_axis": "at right angles to c", "isotope": "101Ru", "quadrupole_coupling_size_MHz": 131, "highest_NQR_line_MHz": 36.8}, "Sn": {"Vzz_1e21_V_per_m2": 9.79, "asymmetry": 0.0}}}, "structure": {"cell": {"a": 7.533, "c": 3.559}, "sites": [["U", "4g", 0.1644, 0.6644, 0], ["Ru", "4h", 0.3573, 0.8573, 0.5], ["Sn", "2b", 0, 0, 0.5]], "relaxed_in": "r²SCAN", "starting_structure": "a calculated one from the Materials Project"}, "ground_state": {"method": "r²SCAN", "program": "dft", "energy_above_hull_meV_per_atom": 14, "magnetic_order": "ferromagnetic"}, "notes_on_the_results": {"notes": ["In 10²¹ V/m², Vzz comes out as +18.9 (asymmetry 0.20) at U. That isn't given as a value, since the f shell may be partly filled, and this calculation can't be relied on for which of its orbitals are filled.", "By Löwdin's projections, Ru's d orbitals hold 7.33 electrons, and dxy + dx²−y² − (dxz + dyz)/2 − dz² is −0.03, with z along the axis of Vzz. These counts move charge from anions to cations, so they compare only between sites with like neighbours, and to about 0.03 electron. A positive imbalance makes Vzz more positive, but uneven p orbitals, which aren't counted, often outweigh it.", "At Sn, a coarser mesh of k-points may change the gradient by up to a quarter, or by 0.04 × 10²¹ V/m² where it is small.", "The remaining notes are on the crystal's structure and ground state.", "The ground state's moments on uranium are the spins alone, without the orbital moments that spin–orbit coupling brings. The real moments on uranium, and their order, may be quite different, and in many such metals they vanish.", "Spin–orbit coupling takes the ground state's density of states at the Fermi level from 0.97 to 1.20 per eV per atom. So large a change may come from a sharp peak, and is then unreliable."]}, "run_times": {"this_property": ["r²SCAN single point with electric field gradients, 2 runs (10 atoms, spin-polarised): 84 s (900 k-points) and 2.7 min (1,944 k-points) on 16 vCPUs (AMD EPYC).", "r²SCAN single point (10 atoms, 512 k-points, spin-polarised): 61 s on 16 vCPUs (AMD EPYC).", "Together these used 82 vCPU-minutes."]}}